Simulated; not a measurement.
{"formula": "TiRuAs", "space_group": "Pnma", "property": "orbital make-up of the electronic states", "method": {"name": "r²SCAN, with Löwdin's projections of the states", "program": "our DFT code", "known_error": "In our tests on 61 crystals, our DFT code and VASP agreed within 0.05 eV on a centre and 1 point on a share nine times in ten, but another choice of orbitals often changes a share by 10 to 60% of itself, and typically moves a centre by 0.1 eV, or by 0.3 for an early metal's d and 0.7 for a metal's p."}, "notes": ["Our DFT code projects the states on free atoms' orbitals, made orthogonal by Löwdin's method, and our own script averages over energy, so counts and shares are approximate.", "A shell's centre is the mean energy of the middle 80% of its filled states, over all its element's atoms, and its marks are the means around their 10% and 90% points. Its count includes its share of the bonds, so a formally empty shell has one too.", "Energies are from the Fermi level, and states are counted down to −12 eV, or −17 for Ti 3d, As 4s and As 4p. A shell may have gaps between its marks, so its centre is a mean and needn't be a level. Weight in a distant band can pull a mark far out, and the centre too.", "Densities of states are of both spins, and are converged to about 5%, except beside narrow peaks and in dips. Those at the Fermi level are averaged over about 0.1 eV, so beside a steep edge they take in its tail.", "The rest of the states lies in shells that aren't named, such as most elements' outer s, or in no orbital, as between the atoms. Most metals' empty p shells aren't projected on, so their neighbours' counts and shares take in part of that weight."], "caution": "The crystal's structure or ground state is in some doubt; see the notes after the results.", "structure": {"cell": {"a": 6.273, "b": 3.916, "c": 7.301}, "sites": [["Ti", "4c", 0.028, 0.25, 0.1846], ["Ru", "4c", 0.1532, 0.25, 0.5578], ["As", "4c", 0.2623, 0.25, 0.8762]], "relaxed_in": "r²SCAN", "starting_structure": "a calculated one from the Open Quantum Materials Database"}, "values": {"filled_shells": {"Ti 3d": {"electrons_per_atom": 2.9, "centre_eV": -2.14, "lower_mark_eV": -5.8, "upper_mark_eV": -0.3}, "Ru 4d": {"electrons_per_atom": 7.4, "centre_eV": -2.82, "lower_mark_eV": -5.6, "upper_mark_eV": -0.9}, "As 4s": {"electrons_per_atom": 1.5, "centre_eV": -12.66, "lower_mark_eV": -13.3, "upper_mark_eV": -9.4}, "As 4p": {"electrons_per_atom": 3.6, "centre_eV": -5.04, "lower_mark_eV": -6.7, "upper_mark_eV": -2.0}}, "states_at_the_fermi_level_per_eV_per_atom": 0.75, "mean_states_per_eV_per_atom_in_ranges_from_the_fermi_level": {"−1.5 to 0 eV": 0.75, "−0.3 to 0 eV": 0.64, "0 to 0.3 eV": 0.75, "0 to 1.5 eV": 0.89}, "shares_at_the_fermi_level_percent": {"Ti 3d": 51, "Ru 4d": 37, "As 4p": 6, "As 4s": 1, "the rest": 5}, "states_at_the_fermi_level_per_eV_per_atom_of_its_element": {"Ti 3d": 1.15, "Ru 4d": 0.84, "As 4s": 0.012, "As 4p": 0.14}}, "ground_state": {"method": "r²SCAN", "program": "our DFT code", "energy_above_hull_meV_per_atom": 36, "magnetic_order": "none"}, "notes_on_the_results": {"notes": ["Within 1.5 eV of the Fermi level the density of states, per eV and atom and averaged over about 0.1 eV, is highest (1.47) at the upper end of that range. Within 1.5 eV of the Fermi level it is lowest (0.31) at −0.55 eV.", "The remaining notes are on the crystal's structure and ground state.", "Another structure of this formula, one from the Materials Project in space group Ima2, lies 16 meV per atom below the crystal."]}, "run_times": {"this_property": ["Our DFT code, r²SCAN single point with density of states (12 atoms, 270 k-points, 1,683-point k-mesh for the density of states): 37 s on 16 vCPUs (Intel Xeon)."]}}